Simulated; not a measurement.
{"molecule": "IrMeF", "what": "The cross section and rate for the ionisation of fluoro(methyl)iridium by electrons, with its polarisability, in the gas", "formula": "CH3FIr", "ligands": {"Me": "methyl"}, "about": "Each species is calculated as one molecule in vacuum, in its lowest form found. Molecules are chosen to fill series, and some have never been made.", "note": "IrMeF has 1 further Ir–H contact at a bonding distance (1.93 Å).", "series": ["The ions of MMeF, in the gas", "The ions of IrFX, in the gas", "The ions of IrMeX, in the gas", "The ions of IrMe₂₋ₙFₙ, in the gas", "The ions of IrMeFₙ, in the gas"], "method": {"structure": "The lowest form found of the neutral, a doublet, from starts that the learned potential OrbMol-v2 proposed. It was relaxed in ωB97X-D3(BJ), in PySCF.", "cross_section": "The binary-encounter-Bethe (BEB) model of Kim and Rudd (Phys. Rev. A 50, 3954), a formula with no fitted constant, on the binding and kinetic energies of Hartree–Fock orbitals from PySCF 2.15.1. Those are in def2-TZVP. The level with the largest share (58%) of the orbital that ωB97X-D3(BJ)'s ion lacks is moved to ωB97M-V's vertical ionisation energy, as is any that lies above that, and the others keep Hartree–Fock's energies, which are often too deep. The rates depend strongly on those levels, so they're rougher than the peak. It's the total over all the ions that a collision gives, but leaves out excitation followed by autoionisation. Orbitals of like energies are listed together. Atoms beyond Ne have that basis uncontracted, and SBKJC core potentials, after Huo and Kim (Chem. Phys. Lett. 319, 576). Ionisation from those cores is left out.", "on_G₀W₀'s_levels": "The same sum, on ωB97X-D3(BJ)'s orbitals in that basis, with their binding energies from PySCF's G₀W₀ (density-fitted, by analytic continuation), and with no level moved. Each estimates a band of the photoelectron spectrum, without spin–orbit coupling, though beyond about 20 eV a real band often breaks up into satellites. Levels that DFT puts deeper than 40 eV only keep DFT's energies, and are marked so. A level's make-up is Löwdin's, in the free atoms' orbitals. Each spin has levels of its own, which only roughly stand for the ion's multiplets.", "dipole_and_polarisability": "ωB97M-V without its VV10 term, in PySCF, with all electrons in x2c-TZVPPall and diffuse functions. The polarisability is the electronic part alone, from the dipole in small static fields."}, "checks_against_measurements": ["On 1 measured peak cross section of a transition metal's compound, BEB on Hartree–Fock's levels is off by 0.30 Å² (2.0%), but that is too few to judge. BEB on G₀W₀'s levels is off by 9.7%.", "The rates, and the cross sections away from the peak, aren't checked.", "On 23 measured first photoelectron bands of transition metals' compounds (mostly closed shells), G₀W₀ is off by a mean of 0.25 eV (2.6%) and at most 0.7 eV, which passes the limit of 5% that was set beforehand. Their deeper levels aren't checked.", "On 16 measured polarisabilities (of hydrides, halides, three metallocenes and OsO4), ωB97M-V is off by a mean of 0.31 Å³ (3.6%), which passes the limit of 6% that was set beforehand, as do its trends. It had no case like this one, so this counts as unchecked."], "doubts": ["Some of these results are doubtful; see the notes after them."], "vertical_ionisation_energy_eV": {"ωB97M-V": 9.09, "PBE0-D3(BJ)": 9.04, "r²SCAN-D4": 9.01, "B2GP-PLYP-D3(BJ)": 9.19, "CCSD(T)": 9.18}, "Hartree–Fock_orbitals_[binding_eV,kinetic_eV,electrons]": [[10.3, 39.6, 1], [10.3, 49.2, 1], [10.9, 66.7, 1, "moved to the ionisation energy"], [11.3, 59.3, 1], [11.4, 67.1, 1], [11.9, 58.8, 1], [12.3, 56.2, 1], [13.0, 40.2, 1], [13.2, 47.6, 1], [15.8, 58.2, 2], [16.0, 75.5, 2], [16.2, 65.9, 2], [17.0, 38.7, 2], [17.9, 49.3, 2], [26.4, 35.2, 2], [40.3, 105.5, 2], [66.0, 60.6, 2], [67.6, 60.1, 3], [68.4, 59.6, 1], [114.7, 45.7, 2], [306.9, 436.0, 2], [713.3, 1013.4, 2]], "BEB_cross_section_Å²": {"10 eV": 0.0451, "12 eV": 0.371, "15 eV": 1.29, "20 eV": 3.15, "30 eV": 6.04, "50 eV": 8.57, "70 eV": 9.28, "100 eV": 9.31, "200 eV": 7.8, "500 eV": 4.8, "1000 eV": 2.97}, "its_peak": {"eV": 84, "Å²": 9.38}, "BEB_rate_coefficient_for_Maxwellian_electrons_m³_per_s": {"kT = 2 eV": {"value": 2.2e-16, "with_the_methods'_highest_and_lowest_ionisation_energies": [2.1e-16, 2.2e-16]}, "kT = 3 eV": {"value": 1.8e-15, "with_the_methods'_highest_and_lowest_ionisation_energies": [1.7e-15, 1.8e-15]}, "kT = 5 eV": {"value": 1.2e-14, "with_the_methods'_highest_and_lowest_ionisation_energies": [1.1e-14, 1.2e-14]}, "kT = 10 eV": {"value": 6.1e-14, "with_the_methods'_highest_and_lowest_ionisation_energies": [6.1e-14, 6.1e-14]}}, "on_G₀W₀'s_levels": {"G₀W₀_levels_[binding_eV,kinetic_eV,electrons,make-up]": [[9.1, 48.1, 1, "62% Ir 5d, 25% Ir 6s"], [9.1, 67.7, 1, "76% Ir 5d"], [9.4, 57.7, 1, "97% Ir 5d"], [9.5, 43.4, 1, "50% Ir 5d, 36% Ir 6s"], [9.6, 68.7, 1, "73% Ir 5d, 20% F 2p"], [9.9, 57.8, 1, "97% Ir 5d"], [10.5, 56.7, 1, "83% Ir 5d"], [12.4, 52.2, 2, "40% C 2p, 28% F 2p"], [14.0, 73.7, 2, "78% F 2p"], [14.2, 66.0, 3, "61% F 2p"], [14.4, 71.3, 1, "68% F 2p"], [15.8, 29.4, 2, "55% C 2p, 30% H 1s"], [16.6, 40.9, 2, "36% C 2p, 24% H 1s"], [23.6, 36.2, 2, "52% C 2s, 37% H 1s"], [34.6, 106.7, 2, "93% F 2s"], [59.7, 60.9, 3, "99% Ir 5p", "DFT's"], [60.6, 60.4, 3, "99% Ir 5p", "DFT's"], [103.3, 46.8, 2, "98% Ir 5s", "DFT's"], [281.2, 435.6, 2, "100% C 1s", "DFT's"], [672.3, 1012.9, 2, "100% F 1s", "DFT's"]], "BEB_cross_section_Å²": {"10 eV": 0.182, "12 eV": 0.893, "15 eV": 2.14, "20 eV": 4.52, "30 eV": 7.77, "50 eV": 10.4, "70 eV": 11.1, "100 eV": 11.0, "200 eV": 9.04, "500 eV": 5.5, "1000 eV": 3.38}, "its_peak": {"eV": 80, "Å²": 11.2}, "BEB_rate_coefficient_for_Maxwellian_electrons_m³_per_s": {"kT = 2 eV": 4.2e-16, "kT = 3 eV": 3e-15, "kT = 5 eV": 1.7e-14, "kT = 10 eV": 8.1e-14}, "agreement": "Its first level, at 9.08 eV, is 1% below ωB97M-V's vertical ionisation energy without its spin–orbit shift. Its peak is 19% above that on Hartree–Fock's levels, and its rate at kT = 3 eV is 69% above theirs."}, "in_ωB97M-V": {"dipole_moment_D": 3.67, "mean_polarisability_Å³": 8.14}, "atoms_in_ωB97X-D3(BJ)_Å": "Ir 0.000 0.000 0.000; C -0.904 0.414 -1.615; H -1.899 0.863 -1.623; H -0.667 -0.084 -2.557; H -0.104 1.282 -1.439; F 0.002 -1.321 1.342", "notes_on_the_results": {"doubts": ["The quartet of IrMeF lies too close to its doublet to be sure of its spin."]}, "run_times": ["ωB97X-D3(BJ) relaxations of a neutral species, with its vibrations, and its single points in four functionals and with spin–orbit coupling, and its ions at that structure, its Hartree–Fock orbitals and its dipole in small fields, in PySCF (6 atoms): 1,097 s on 4 vCPUs (AMD EPYC).", "ωB97X-D3(BJ) single points of a neutral and its cation, with the neutral's Hartree–Fock orbitals and G0W0 levels, in PySCF (6 atoms): 44 s on 4 vCPUs (AMD EPYC)."]}